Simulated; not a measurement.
{"formula": "YRu", "space_group": "P6_3/mmc", "property": "orbital make-up of the electronic states", "method": {"name": "r²SCAN, with Löwdin's projections of the states", "program": "our DFT code", "known_error": "In our tests on 61 crystals, our DFT code and VASP agreed within 0.05 eV on a centre and 1 point on a share nine times in ten, but another choice of orbitals often changes a share by 10 to 60% of itself, and typically moves a centre by 0.1 eV, or by 0.3 for an early metal's d and 0.7 for a metal's p."}, "notes": ["Our DFT code projects the states on free atoms' orbitals, made orthogonal by Löwdin's method, and our own script averages over energy, so counts and shares are approximate.", "A shell's centre is the mean energy of the middle 80% of its filled states, over all its element's atoms, and its marks are the means around their 10% and 90% points. Its count includes its share of the bonds, so a formally empty shell has one too.", "Energies are from the Fermi level, and states are counted down to −12 eV, or −17 for Y 4d. A shell may have gaps between its marks, so its centre is a mean and needn't be a level. Weight in a distant band can pull a mark far out, and the centre too.", "Densities of states are of both spins, and are converged to about 5%, except beside narrow peaks and in dips. Those at the Fermi level are averaged over about 0.1 eV, so beside a steep edge they take in its tail.", "The rest of the states lies in shells that aren't named, such as most elements' outer s, or in no orbital, as between the atoms. Most metals' empty p shells aren't projected on, so their neighbours' counts and shares take in part of that weight.", "The d shell of Y is wide enough to take in part of the neighbours' states, so its weight in the filled states and at the Fermi level can be too high."], "structure": {"cell": {"a": 4.711, "c": 4.779}, "sites": [["Y", "2c", "1/3", "2/3", 0.25], ["Ru", "2a", 0, 0, 0]], "relaxed_in": "r²SCAN", "starting_structure": "a calculated one from the Open Quantum Materials Database"}, "values": {"filled_shells": {"Y 4d": {"electrons_per_atom": 1.9, "centre_eV": -1.98, "lower_mark_eV": -3.4, "upper_mark_eV": -0.7}, "Ru 4d": {"electrons_per_atom": 7.4, "centre_eV": -2.31, "lower_mark_eV": -4.0, "upper_mark_eV": -0.9}}, "states_at_the_fermi_level_per_eV_per_atom": 0.39, "mean_states_per_eV_per_atom_in_ranges_from_the_fermi_level": {"−1.5 to 0 eV": 0.91, "−0.3 to 0 eV": 0.38, "0 to 0.3 eV": 0.38, "0 to 1.5 eV": 0.72}, "shares_at_the_fermi_level_percent": {"Ru 4d": 45, "Y 4d": 39, "the rest": 16}, "states_at_the_fermi_level_per_eV_per_atom_of_its_element": {"Y 4d": 0.3, "Ru 4d": 0.35}}, "ground_state": {"method": "r²SCAN", "program": "our DFT code", "energy_above_hull_meV_per_atom": 42, "magnetic_order": "none"}, "notes_on_the_results": {"notes": ["Within 1.5 eV of the Fermi level the density of states, per eV and atom and averaged over about 0.1 eV, is highest (2.08) at the lower end of that range. Within 1.5 eV of the Fermi level it is lowest (0.36) at −0.25 eV."]}, "run_times": {"this_property": ["Our DFT code, r²SCAN single point with density of states (4 atoms, 648 k-points, 3,584-point k-mesh for the density of states): 29 s on 4 vCPUs (Intel Xeon)."]}}